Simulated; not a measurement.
{"formula": "ZrPd5As", "space_group": "P4/mmm", "property": "optical response and colour of a metal", "method": {"name": "r²SCAN", "program": "dft", "known_error": "In our tests on 21 metals, its reflectance near 633 nm missed the measured one by 4 percentage points in the median, but by 19 to 28 in copper, TiN and AuAl₂, and in an earlier test by 38 in VN."}, "notes": ["The spectrum is that of independent particles, without local fields or spin–orbit coupling. The free electrons' damping isn't calculated, but taken as 0.1 eV. The transitions between bands are smeared by 0.1 eV, and their lifetimes, which would smooth peaks and dips, are left out.", "A reflectance is a flat surface's at normal incidence, and the colour is that of its mirror reflection in daylight. They and ε are means over polarisations. The film is free-standing and has that mean ε, and the sunlight is AM1.5G. The sphere is far smaller than the wavelength, and a value for a range is a mean over photon energy. The dip is the lowest clear local minimum from 390 to 750 nm, and its place is only rough.", "The lowest plasmon is taken as the first energy at which ε₁ rises through zero with an ε₂ under 2, or under 5 if that zero is sharp."], "structure": {"cell": {"a": 4.03, "c": 7.048}, "sites": [["Zr", "1a", 0, 0, 0], ["Pd", "1c", 0.5, 0.5, 0], ["Pd", "4i", 0, 0.5, 0.2822], ["As", "1d", 0.5, 0.5, 0.5]], "relaxed_in": "r²SCAN", "starting_structure": "a calculated one from the Alexandria database"}, "values": {"unscreened_plasma_energy_of_free_electrons_eV": 2.83, "polarisation_of_plasmon_and_onset": "none, as they are those of the mean ε", "lowest_plasmon_eV": null, "interband_onset_eV": null, "reflectance_percent": {"450 nm": 54, "550 nm": 60, "633 nm": 60, "650 nm": 59}, "permittivity_at_633_nm": {"ε1": 7.6, "ε2": 28}, "dip_in_reflectance": {"wavelength_nm": 400, "reflectance_percent": 46}, "interband_ε2": {"0.5 eV": 26, "0.75 eV": 29, "1 eV": 22, "1.25 eV": 25, "1.5 eV": 39, "2 eV": 28, "3 eV": 13, "5 eV": 10}, "colour_CIELAB": {"L*": 81, "a*": -1, "b*": 6, "C*": 6}, "sunlight_absorbed_by_an_opaque_piece_percent": 44, "daylight_through_a_10_nm_film_percent": 15, "width_of_hyperbolic_range_eV": 0.0, "absorption_of_a_small_sphere_in_water_um2_per_um3": {"400 to 700 nm": 13, "700 to 1350 nm": 2.9}, "mean_interband_ε2_from_800_to_2500_nm": 28}, "ground_state": {"method": "r²SCAN", "program": "dft", "energy_above_hull_meV_per_atom": 0, "magnetic_order": "none"}, "notes_on_the_results": {"notes": ["The free electrons' plasma energy is 2.83 eV (2.8 across c and 2.9 along c). The mean ε₁ first rises through zero at 0.41 eV, but with an ε₂ of 33 that is too damped to count as a plasmon. The mean ε has no plasmon up to 24 eV.", "Up to 8 eV, the mean ε₂ of the transitions between bands has local peaks of 32 at 0.6 eV and 38 at 1.5 eV. It is already over 1 at 0.3 eV, the lowest energy that is looked at, so no onset is given.", "At 633 nm, by axis, ε is −4.1 + 28i across c and 31 + 28i along c. Depending on the polarisation, it reflects 62% across c and 56% along c, a contrast of 6 points.", "The absorption of a small sphere of it in water has no strong, clear peak between 0.5 and 5 eV, but rises to 54 μm² per μm³ by 5 eV. The sphere's plasmon needs ε₁ near −3.5 and a small ε₂.", "From 2.94 eV to 3.74 eV, ε₁ is negative for one polarisation and positive for another, and that is the widest of several such stretches. But to count as hyperbolic it has to be larger in size than ε₂ in both, and no such range is 0.05 eV wide. Within that stretch it comes nearest at 3.26 eV, where ε is 3.9 + 14i across c and −5.2 + 18i along c."]}, "run_times": {"this_property": ["r²SCAN single point with independent-particle optics (7 atoms, 512 k-points, 65 empty bands): 20 min on 4 vCPUs (AMD EPYC)."]}}